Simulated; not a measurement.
{"series": "A film of wurtzite Al₀.₆₇Sc₀.₃₃N (0001), at the polar bulk's lattice, between Al(111) electrodes", "what_changes": "the film's thickness", "about": "These values are gathered from the members' own records, and the series may have further members that aren't given here. A pair of members is compared in the methods that have both. The methods disagree on it if two put it in opposite orders, each by more than any stated margin, and it's otherwise too close to tell if one is within that margin. Signs are counted likewise. A percentage is null where the mean size is within the margin. Agreement between methods doesn't show that they're right.", "quantities": [{"quantity": "the electron barrier at the top electrode, with the polarisation pointing towards it, with HSE06's band edges, in eV", "methods_and_checks": ["Each is a shorted, periodic stack at 0 K, relaxed in r²SCAN+rVV10 in VASP from one domain, with interfaces that the learned potential PET-MAD proposed. The other methods are single points on that structure. The electrodes are strained onto the film, by amounts and in cells that can differ between members. An alloy is one ordered arrangement. A stack with an electrode of pure Fe, Co or Ni has collinear spin, and any other has no spin, even if it's magnetic. A barrier is the distance from the Fermi level to the film's band edge, extrapolated to its outermost cations along the straight line of the electrostatic potential at its middle's atoms, whose slope is the field. In a polar (001) fluorite that line is fitted with a tail from each face, which falls to 31% a plane, so its field is the one that the middle would have without the faces' distortions. The values with HSE06's edges are r²SCAN+rVV10's, moved by HSE06's shift of the edge in the film's bulk, so for one bulk their changes are r²SCAN+rVV10's own. These ideal interfaces miss our marks against measured ones, which are rough, oxidised and full of defects. Our 52 barriers with HSE06's edges are a mean of 0.6 eV (28%) off, counting three that we couldn't calculate as wholly wrong, and their changes between electrodes 0.47 eV (94%), with 71% of signs right. In GaN the Fermi level always came out too near the valence band, by up to 1.2 eV. In our own tests, HSE06 in the whole stack differed from its edges alone by a mean of 0.15 eV, and by up to 0.7 (25%). An electrode twice as thick moved two stacks' barriers by up to 0.07 eV (3%), and Quantum ESPRESSO matched VASP's PBEsol barriers to a mean of 0.01 eV (under 1%). Faces of nearly the same energy can have very different barriers, and the search can miss a lower one. Between HfO₂, Hf₀.₅Zr₀.₅O₂ and ZrO₂ on one electrode, beyond the usual shift between those films, 30% of the barriers differed by over 0.25 eV (14% of their mean), and the worst by 2.5 eV, which can reverse the change on switching. So such a difference may come from the face that was found, and not from the film or electrode."], "members": [{"member": "6 cation planes", "note": "It has doubts on a distorted electrode and its thinness.", "HSE06's edges on r²SCAN+rVV10's line-up": 1.46}, {"member": "8 cation planes", "note": "It has doubts on a distorted electrode.", "HSE06's edges on r²SCAN+rVV10's line-up": 1.47}, {"member": "10 cation planes", "note": "It has doubts on a distorted electrode.", "HSE06's edges on r²SCAN+rVV10's line-up": 1.46}, {"member": "12 cation planes", "note": "It has doubts on a distorted electrode.", "HSE06's edges on r²SCAN+rVV10's line-up": 1.46}, {"member": "16 cation planes", "note": "It has doubts on a distorted electrode.", "HSE06's edges on r²SCAN+rVV10's line-up": 1.45}]}, {"quantity": "the electron barrier at the top electrode, with the polarisation pointing towards it, in eV", "methods_and_checks": ["Each is a shorted, periodic stack at 0 K, relaxed in r²SCAN+rVV10 in VASP from one domain, with interfaces that the learned potential PET-MAD proposed. The other methods are single points on that structure. The electrodes are strained onto the film, by amounts and in cells that can differ between members. An alloy is one ordered arrangement. A stack with an electrode of pure Fe, Co or Ni has collinear spin, and any other has no spin, even if it's magnetic. A barrier is the distance from the Fermi level to the film's band edge, extrapolated to its outermost cations along the straight line of the electrostatic potential at its middle's atoms, whose slope is the field. In a polar (001) fluorite that line is fitted with a tail from each face, which falls to 31% a plane, so its field is the one that the middle would have without the faces' distortions. These ideal interfaces miss our marks against measured ones, which are rough, oxidised and full of defects. Our 52 barriers with HSE06's edges are a mean of 0.6 eV (28%) off, counting three that we couldn't calculate as wholly wrong, and their changes between electrodes 0.47 eV (94%), with 71% of signs right. In GaN the Fermi level always came out too near the valence band, by up to 1.2 eV. In our own tests, HSE06 in the whole stack differed from its edges alone by a mean of 0.15 eV, and by up to 0.7 (25%). An electrode twice as thick moved two stacks' barriers by up to 0.07 eV (3%), and Quantum ESPRESSO matched VASP's PBEsol barriers to a mean of 0.01 eV (under 1%). Faces of nearly the same energy can have very different barriers, and the search can miss a lower one. Between HfO₂, Hf₀.₅Zr₀.₅O₂ and ZrO₂ on one electrode, beyond the usual shift between those films, 30% of the barriers differed by over 0.25 eV (14% of their mean), and the worst by 2.5 eV, which can reverse the change on switching. So such a difference may come from the face that was found, and not from the film or electrode."], "members": [{"member": "6 cation planes", "note": "It has doubts on a distorted electrode and its thinness.", "r²SCAN+rVV10": 1.13, "PBEsol": 0.86, "LDA": 0.79, "RPBE": 0.98, "TASK": 1.48}, {"member": "8 cation planes", "note": "It has doubts on a distorted electrode.", "r²SCAN+rVV10": 1.14, "PBEsol": 0.87, "LDA": 0.81, "RPBE": 0.99, "TASK": 1.49}, {"member": "10 cation planes", "note": "It has doubts on a distorted electrode.", "r²SCAN+rVV10": 1.12, "PBEsol": 0.85, "LDA": 0.79, "RPBE": 0.98, "TASK": 1.47}, {"member": "12 cation planes", "note": "It has doubts on a distorted electrode.", "r²SCAN+rVV10": 1.12, "PBEsol": 0.86, "LDA": 0.79, "RPBE": 0.98, "TASK": 1.48}, {"member": "16 cation planes", "note": "It has doubts on a distorted electrode.", "r²SCAN+rVV10": 1.11, "PBEsol": 0.85, "LDA": 0.78, "RPBE": 0.97, "TASK": 1.47}], "agreement": {"margin": 0.05, "all methods": {"on_each_member's_sign": {"agree": 5, "disagree": 0}, "on_each_pair's_order": {"agree": 0, "disagree": 0, "too_close_to_tell": 10}}, "PBEsol against r²SCAN+rVV10": {"on_each_member's_sign": {"agree": 5, "disagree": 0}, "on_each_pair's_order": {"agree": 0, "disagree": 0, "too_close_to_tell": 10}, "mean_difference": -0.266, "mean_absolute_difference_as_percent_of_the_mean_size": 23.7, "mean_absolute_difference_in_changes_between_members_as_percent_of_their_mean_size": null}, "LDA against r²SCAN+rVV10": {"on_each_member's_sign": {"agree": 5, "disagree": 0}, "on_each_pair's_order": {"agree": 0, "disagree": 0, "too_close_to_tell": 10}, "mean_difference": -0.332, "mean_absolute_difference_as_percent_of_the_mean_size": 29.5, "mean_absolute_difference_in_changes_between_members_as_percent_of_their_mean_size": null}, "RPBE against r²SCAN+rVV10": {"on_each_member's_sign": {"agree": 5, "disagree": 0}, "on_each_pair's_order": {"agree": 0, "disagree": 0, "too_close_to_tell": 10}, "mean_difference": -0.144, "mean_absolute_difference_as_percent_of_the_mean_size": 12.8, "mean_absolute_difference_in_changes_between_members_as_percent_of_their_mean_size": null}, "TASK against r²SCAN+rVV10": {"on_each_member's_sign": {"agree": 5, "disagree": 0}, "on_each_pair's_order": {"agree": 0, "disagree": 0, "too_close_to_tell": 10}, "mean_difference": 0.354, "mean_absolute_difference_as_percent_of_the_mean_size": 31.5, "mean_absolute_difference_in_changes_between_members_as_percent_of_their_mean_size": null}}}, {"quantity": "the electron barrier at the top electrode, with the polarisation pointing away from it, with HSE06's band edges, in eV", "methods_and_checks": ["Each is a shorted, periodic stack at 0 K, relaxed in r²SCAN+rVV10 in VASP from one domain, with interfaces that the learned potential PET-MAD proposed. The other methods are single points on that structure. The electrodes are strained onto the film, by amounts and in cells that can differ between members. An alloy is one ordered arrangement. A stack with an electrode of pure Fe, Co or Ni has collinear spin, and any other has no spin, even if it's magnetic. A barrier is the distance from the Fermi level to the film's band edge, extrapolated to its outermost cations along the straight line of the electrostatic potential at its middle's atoms, whose slope is the field. In a polar (001) fluorite that line is fitted with a tail from each face, which falls to 31% a plane, so its field is the one that the middle would have without the faces' distortions. The values with HSE06's edges are r²SCAN+rVV10's, moved by HSE06's shift of the edge in the film's bulk, so for one bulk their changes are r²SCAN+rVV10's own. These ideal interfaces miss our marks against measured ones, which are rough, oxidised and full of defects. Our 52 barriers with HSE06's edges are a mean of 0.6 eV (28%) off, counting three that we couldn't calculate as wholly wrong, and their changes between electrodes 0.47 eV (94%), with 71% of signs right. In GaN the Fermi level always came out too near the valence band, by up to 1.2 eV. In our own tests, HSE06 in the whole stack differed from its edges alone by a mean of 0.15 eV, and by up to 0.7 (25%). An electrode twice as thick moved two stacks' barriers by up to 0.07 eV (3%), and Quantum ESPRESSO matched VASP's PBEsol barriers to a mean of 0.01 eV (under 1%). Faces of nearly the same energy can have very different barriers, and the search can miss a lower one. Between HfO₂, Hf₀.₅Zr₀.₅O₂ and ZrO₂ on one electrode, beyond the usual shift between those films, 30% of the barriers differed by over 0.25 eV (14% of their mean), and the worst by 2.5 eV, which can reverse the change on switching. So such a difference may come from the face that was found, and not from the film or electrode."], "members": [{"member": "6 cation planes", "note": "It has doubts on a distorted electrode and its thinness.", "HSE06's edges on r²SCAN+rVV10's line-up": 1.26}, {"member": "8 cation planes", "note": "It has doubts on a distorted electrode.", "HSE06's edges on r²SCAN+rVV10's line-up": 1.31}, {"member": "10 cation planes", "note": "It has doubts on a distorted electrode.", "HSE06's edges on r²SCAN+rVV10's line-up": 1.29}, {"member": "12 cation planes", "note": "It has doubts on a distorted electrode.", "HSE06's edges on r²SCAN+rVV10's line-up": 1.25}, {"member": "16 cation planes", "note": "It has doubts on a distorted electrode.", "HSE06's edges on r²SCAN+rVV10's line-up": 1.25}]}, {"quantity": "the electron barrier at the top electrode, with the polarisation pointing away from it, in eV", "methods_and_checks": ["Each is a shorted, periodic stack at 0 K, relaxed in r²SCAN+rVV10 in VASP from one domain, with interfaces that the learned potential PET-MAD proposed. The other methods are single points on that structure. The electrodes are strained onto the film, by amounts and in cells that can differ between members. An alloy is one ordered arrangement. A stack with an electrode of pure Fe, Co or Ni has collinear spin, and any other has no spin, even if it's magnetic. A barrier is the distance from the Fermi level to the film's band edge, extrapolated to its outermost cations along the straight line of the electrostatic potential at its middle's atoms, whose slope is the field. In a polar (001) fluorite that line is fitted with a tail from each face, which falls to 31% a plane, so its field is the one that the middle would have without the faces' distortions. These ideal interfaces miss our marks against measured ones, which are rough, oxidised and full of defects. Our 52 barriers with HSE06's edges are a mean of 0.6 eV (28%) off, counting three that we couldn't calculate as wholly wrong, and their changes between electrodes 0.47 eV (94%), with 71% of signs right. In GaN the Fermi level always came out too near the valence band, by up to 1.2 eV. In our own tests, HSE06 in the whole stack differed from its edges alone by a mean of 0.15 eV, and by up to 0.7 (25%). An electrode twice as thick moved two stacks' barriers by up to 0.07 eV (3%), and Quantum ESPRESSO matched VASP's PBEsol barriers to a mean of 0.01 eV (under 1%). Faces of nearly the same energy can have very different barriers, and the search can miss a lower one. Between HfO₂, Hf₀.₅Zr₀.₅O₂ and ZrO₂ on one electrode, beyond the usual shift between those films, 30% of the barriers differed by over 0.25 eV (14% of their mean), and the worst by 2.5 eV, which can reverse the change on switching. So such a difference may come from the face that was found, and not from the film or electrode."], "members": [{"member": "6 cation planes", "note": "It has doubts on a distorted electrode and its thinness.", "r²SCAN+rVV10": 0.92, "PBEsol": 0.69, "LDA": 0.64, "RPBE": 0.8, "TASK": 1.24}, {"member": "8 cation planes", "note": "It has doubts on a distorted electrode.", "r²SCAN+rVV10": 0.97, "PBEsol": 0.74, "LDA": 0.69, "RPBE": 0.85, "TASK": 1.29}, {"member": "10 cation planes", "note": "It has doubts on a distorted electrode.", "r²SCAN+rVV10": 0.95, "PBEsol": 0.72, "LDA": 0.67, "RPBE": 0.83, "TASK": 1.26}, {"member": "12 cation planes", "note": "It has doubts on a distorted electrode.", "r²SCAN+rVV10": 0.91, "PBEsol": 0.69, "LDA": 0.63, "RPBE": 0.8, "TASK": 1.22}, {"member": "16 cation planes", "note": "It has doubts on a distorted electrode.", "r²SCAN+rVV10": 0.91, "PBEsol": 0.68, "LDA": 0.63, "RPBE": 0.79, "TASK": 1.22}], "agreement": {"margin": 0.05, "all methods": {"on_each_member's_sign": {"agree": 5, "disagree": 0}, "on_each_pair's_order": {"agree": 1, "disagree": 0, "too_close_to_tell": 9}}, "PBEsol against r²SCAN+rVV10": {"on_each_member's_sign": {"agree": 5, "disagree": 0}, "on_each_pair's_order": {"agree": 1, "disagree": 0, "too_close_to_tell": 9}, "mean_difference": -0.228, "mean_absolute_difference_as_percent_of_the_mean_size": 24.5, "mean_absolute_difference_in_changes_between_members_as_percent_of_their_mean_size": null}, "LDA against r²SCAN+rVV10": {"on_each_member's_sign": {"agree": 5, "disagree": 0}, "on_each_pair's_order": {"agree": 2, "disagree": 0, "too_close_to_tell": 8}, "mean_difference": -0.28, "mean_absolute_difference_as_percent_of_the_mean_size": 30.0, "mean_absolute_difference_in_changes_between_members_as_percent_of_their_mean_size": null}, "RPBE against r²SCAN+rVV10": {"on_each_member's_sign": {"agree": 5, "disagree": 0}, "on_each_pair's_order": {"agree": 1, "disagree": 0, "too_close_to_tell": 9}, "mean_difference": -0.118, "mean_absolute_difference_as_percent_of_the_mean_size": 12.7, "mean_absolute_difference_in_changes_between_members_as_percent_of_their_mean_size": null}, "TASK against r²SCAN+rVV10": {"on_each_member's_sign": {"agree": 5, "disagree": 0}, "on_each_pair's_order": {"agree": 2, "disagree": 0, "too_close_to_tell": 8}, "mean_difference": 0.314, "mean_absolute_difference_as_percent_of_the_mean_size": 33.7, "mean_absolute_difference_in_changes_between_members_as_percent_of_their_mean_size": null}}}, {"quantity": "the upward polarisation in the film's middle, as a share of the bulk's at the same strain, after relaxing from the upward state", "methods_and_checks": ["Each is a shorted, periodic stack at 0 K, relaxed in r²SCAN+rVV10 in VASP from one domain, with interfaces that the learned potential PET-MAD proposed. The other methods are single points on that structure. The electrodes are strained onto the film, by amounts and in cells that can differ between members. An alloy is one ordered arrangement. A stack with an electrode of pure Fe, Co or Ni has collinear spin, and any other has no spin, even if it's magnetic. The barriers' changes on switching also miss our mark. Eight are a mean of 0.7 eV (130%) from measured ones, which is worse than guessing no change. SrRuO₃'s screening length on BaTiO₃ is 2.1 and 3.4 times two measured ones. An electrode twice as thick moved two stacks' changes by 0.05 eV (14 and 10%). Faces of nearly the same energy can have very different barriers, and the search can miss a lower one. Between HfO₂, Hf₀.₅Zr₀.₅O₂ and ZrO₂ on one electrode, beyond the usual shift between those films, 30% of the barriers differed by over 0.25 eV (14% of their mean), and the worst by 2.5 eV, which can reverse the change on switching. So such a difference may come from the face that was found, and not from the film or electrode."], "members": [{"member": "6 cation planes", "note": "It has doubts on a distorted electrode and its thinness.", "r²SCAN+rVV10": 1.01}, {"member": "8 cation planes", "note": "It has doubts on a distorted electrode.", "r²SCAN+rVV10": 1.01}, {"member": "10 cation planes", "note": "It has doubts on a distorted electrode.", "r²SCAN+rVV10": 1.01}, {"member": "12 cation planes", "note": "It has doubts on a distorted electrode.", "r²SCAN+rVV10": 1.01}, {"member": "16 cation planes", "note": "It has doubts on a distorted electrode.", "r²SCAN+rVV10": 1.01}]}, {"quantity": "the top electrode's electron barrier with the polarisation pointing away from it, less that with it pointing towards it, in eV", "methods_and_checks": ["Each is a shorted, periodic stack at 0 K, relaxed in r²SCAN+rVV10 in VASP from one domain, with interfaces that the learned potential PET-MAD proposed. The other methods are single points on that structure. The electrodes are strained onto the film, by amounts and in cells that can differ between members. An alloy is one ordered arrangement. A stack with an electrode of pure Fe, Co or Ni has collinear spin, and any other has no spin, even if it's magnetic. A barrier is the distance from the Fermi level to the film's band edge, extrapolated to its outermost cations along the straight line of the electrostatic potential at its middle's atoms, whose slope is the field. In a polar (001) fluorite that line is fitted with a tail from each face, which falls to 31% a plane, so its field is the one that the middle would have without the faces' distortions. A cubic electrode on a perovskite starts from one registry in both polarities, and otherwise each polarity has its own lowest interfaces. A change in their bonding can outweigh the imperfect screening, and reverse the sign. The barriers' changes on switching also miss our mark. Eight are a mean of 0.7 eV (130%) from measured ones, which is worse than guessing no change. SrRuO₃'s screening length on BaTiO₃ is 2.1 and 3.4 times two measured ones. An electrode twice as thick moved two stacks' changes by 0.05 eV (14 and 10%). Faces of nearly the same energy can have very different barriers, and the search can miss a lower one. Between HfO₂, Hf₀.₅Zr₀.₅O₂ and ZrO₂ on one electrode, beyond the usual shift between those films, 30% of the barriers differed by over 0.25 eV (14% of their mean), and the worst by 2.5 eV, which can reverse the change on switching. So such a difference may come from the face that was found, and not from the film or electrode."], "members": [{"member": "6 cation planes", "note": "It has doubts on a distorted electrode and its thinness.", "r²SCAN+rVV10": -0.2, "PBEsol": -0.17, "LDA": -0.15, "RPBE": -0.18, "TASK": -0.24}, {"member": "8 cation planes", "note": "It has doubts on a distorted electrode.", "r²SCAN+rVV10": -0.16, "PBEsol": -0.13, "LDA": -0.12, "RPBE": -0.14, "TASK": -0.2}, {"member": "10 cation planes", "note": "It has doubts on a distorted electrode.", "r²SCAN+rVV10": -0.17, "PBEsol": -0.13, "LDA": -0.12, "RPBE": -0.15, "TASK": -0.21}, {"member": "12 cation planes", "note": "It has doubts on a distorted electrode.", "r²SCAN+rVV10": -0.21, "PBEsol": -0.17, "LDA": -0.16, "RPBE": -0.18, "TASK": -0.25}, {"member": "16 cation planes", "note": "It has doubts on a distorted electrode.", "r²SCAN+rVV10": -0.21, "PBEsol": -0.17, "LDA": -0.15, "RPBE": -0.18, "TASK": -0.25}], "agreement": {"margin": 0.05, "all methods": {"on_each_member's_sign": {"agree": 5, "disagree": 0}, "on_each_pair's_order": {"agree": 0, "disagree": 0, "too_close_to_tell": 10}}, "PBEsol against r²SCAN+rVV10": {"on_each_member's_sign": {"agree": 5, "disagree": 0}, "on_each_pair's_order": {"agree": 0, "disagree": 0, "too_close_to_tell": 10}, "mean_difference": 0.036, "mean_absolute_difference_as_percent_of_the_mean_size": 18.9, "mean_absolute_difference_in_changes_between_members_as_percent_of_their_mean_size": null}, "LDA against r²SCAN+rVV10": {"on_each_member's_sign": {"agree": 5, "disagree": 0}, "on_each_pair's_order": {"agree": 0, "disagree": 0, "too_close_to_tell": 10}, "mean_difference": 0.05, "mean_absolute_difference_as_percent_of_the_mean_size": 26.3, "mean_absolute_difference_in_changes_between_members_as_percent_of_their_mean_size": null}, "RPBE against r²SCAN+rVV10": {"on_each_member's_sign": {"agree": 5, "disagree": 0}, "on_each_pair's_order": {"agree": 0, "disagree": 0, "too_close_to_tell": 10}, "mean_difference": 0.024, "mean_absolute_difference_as_percent_of_the_mean_size": 12.6, "mean_absolute_difference_in_changes_between_members_as_percent_of_their_mean_size": null}, "TASK against r²SCAN+rVV10": {"on_each_member's_sign": {"agree": 5, "disagree": 0}, "on_each_pair's_order": {"agree": 0, "disagree": 0, "too_close_to_tell": 10}, "mean_difference": -0.04, "mean_absolute_difference_as_percent_of_the_mean_size": 21.1, "mean_absolute_difference_in_changes_between_members_as_percent_of_their_mean_size": null}}}, {"quantity": "the top electrode's effective screening length, in Å", "methods_and_checks": ["Each is a shorted, periodic stack at 0 K, relaxed in r²SCAN+rVV10 in VASP from one domain, with interfaces that the learned potential PET-MAD proposed. The other methods are single points on that structure. The electrodes are strained onto the film, by amounts and in cells that can differ between members. An alloy is one ordered arrangement. A stack with an electrode of pure Fe, Co or Ni has collinear spin, and any other has no spin, even if it's magnetic. A barrier is the distance from the Fermi level to the film's band edge, extrapolated to its outermost cations along the straight line of the electrostatic potential at its middle's atoms, whose slope is the field. In a polar (001) fluorite that line is fitted with a tail from each face, which falls to 31% a plane, so its field is the one that the middle would have without the faces' distortions. The effective screening length is ε₀ times the barrier's change on switching, over the displacement field's. A cubic electrode on a perovskite starts from one registry in both polarities, and otherwise each polarity has its own lowest interfaces. A change in their bonding can outweigh the imperfect screening, and reverse the sign. The barriers' changes on switching also miss our mark. Eight are a mean of 0.7 eV (130%) from measured ones, which is worse than guessing no change. SrRuO₃'s screening length on BaTiO₃ is 2.1 and 3.4 times two measured ones. An electrode twice as thick moved two stacks' changes by 0.05 eV (14 and 10%). Faces of nearly the same energy can have very different barriers, and the search can miss a lower one. Between HfO₂, Hf₀.₅Zr₀.₅O₂ and ZrO₂ on one electrode, beyond the usual shift between those films, 30% of the barriers differed by over 0.25 eV (14% of their mean), and the worst by 2.5 eV, which can reverse the change on switching. So such a difference may come from the face that was found, and not from the film or electrode."], "members": [{"member": "6 cation planes", "note": "It has doubts on a distorted electrode and its thinness.", "r²SCAN+rVV10": -0.008}, {"member": "8 cation planes", "note": "It has doubts on a distorted electrode.", "r²SCAN+rVV10": -0.007}, {"member": "10 cation planes", "note": "It has doubts on a distorted electrode.", "r²SCAN+rVV10": -0.007}, {"member": "12 cation planes", "note": "It has doubts on a distorted electrode.", "r²SCAN+rVV10": -0.009}, {"member": "16 cation planes", "note": "It has doubts on a distorted electrode.", "r²SCAN+rVV10": -0.008}]}, {"quantity": "the field along the polarisation, in MV/cm", "methods_and_checks": ["Each is a shorted, periodic stack at 0 K, relaxed in r²SCAN+rVV10 in VASP from one domain, with interfaces that the learned potential PET-MAD proposed. The other methods are single points on that structure. The electrodes are strained onto the film, by amounts and in cells that can differ between members. An alloy is one ordered arrangement. A stack with an electrode of pure Fe, Co or Ni has collinear spin, and any other has no spin, even if it's magnetic. A barrier is the distance from the Fermi level to the film's band edge, extrapolated to its outermost cations along the straight line of the electrostatic potential at its middle's atoms, whose slope is the field. In a polar (001) fluorite that line is fitted with a tail from each face, which falls to 31% a plane, so its field is the one that the middle would have without the faces' distortions. A cubic electrode on a perovskite starts from one registry in both polarities, and otherwise each polarity has its own lowest interfaces. A change in their bonding can outweigh the imperfect screening, and reverse the sign. The barriers' changes on switching also miss our mark. Eight are a mean of 0.7 eV (130%) from measured ones, which is worse than guessing no change. SrRuO₃'s screening length on BaTiO₃ is 2.1 and 3.4 times two measured ones. An electrode twice as thick moved two stacks' changes by 0.05 eV (14 and 10%). Faces of nearly the same energy can have very different barriers, and the search can miss a lower one. Between HfO₂, Hf₀.₅Zr₀.₅O₂ and ZrO₂ on one electrode, beyond the usual shift between those films, 30% of the barriers differed by over 0.25 eV (14% of their mean), and the worst by 2.5 eV, which can reverse the change on switching. So such a difference may come from the face that was found, and not from the film or electrode."], "members": [{"member": "6 cation planes", "note": "It has doubts on a distorted electrode and its thinness.", "r²SCAN+rVV10": 1.63, "PBEsol": 1.36, "LDA": 1.24, "RPBE": 1.45, "TASK": 1.93}, {"member": "8 cation planes", "note": "It has doubts on a distorted electrode.", "r²SCAN+rVV10": 0.93, "PBEsol": 0.76, "LDA": 0.68, "RPBE": 0.81, "TASK": 1.17}, {"member": "10 cation planes", "note": "It has doubts on a distorted electrode.", "r²SCAN+rVV10": 0.74, "PBEsol": 0.58, "LDA": 0.55, "RPBE": 0.65, "TASK": 0.92}, {"member": "12 cation planes", "note": "It has doubts on a distorted electrode.", "r²SCAN+rVV10": 0.77, "PBEsol": 0.62, "LDA": 0.58, "RPBE": 0.67, "TASK": 0.92}, {"member": "16 cation planes", "note": "It has doubts on a distorted electrode.", "r²SCAN+rVV10": 0.55, "PBEsol": 0.45, "LDA": 0.41, "RPBE": 0.48, "TASK": 0.67}], "agreement": {"margin": 0.3, "all methods": {"on_each_member's_sign": {"agree": 5, "disagree": 0}, "on_each_pair's_order": {"agree": 4, "disagree": 0, "too_close_to_tell": 6}}, "PBEsol against r²SCAN+rVV10": {"on_each_member's_sign": {"agree": 5, "disagree": 0}, "on_each_pair's_order": {"agree": 5, "disagree": 0, "too_close_to_tell": 5}, "mean_difference": -0.17, "mean_absolute_difference_as_percent_of_the_mean_size": 18.4, "mean_absolute_difference_in_changes_between_members_as_percent_of_their_mean_size": 15.3}, "LDA against r²SCAN+rVV10": {"on_each_member's_sign": {"agree": 5, "disagree": 0}, "on_each_pair's_order": {"agree": 4, "disagree": 0, "too_close_to_tell": 6}, "mean_difference": -0.232, "mean_absolute_difference_as_percent_of_the_mean_size": 25.1, "mean_absolute_difference_in_changes_between_members_as_percent_of_their_mean_size": 23.8}, "RPBE against r²SCAN+rVV10": {"on_each_member's_sign": {"agree": 5, "disagree": 0}, "on_each_pair's_order": {"agree": 5, "disagree": 0, "too_close_to_tell": 5}, "mean_difference": -0.112, "mean_absolute_difference_as_percent_of_the_mean_size": 12.1, "mean_absolute_difference_in_changes_between_members_as_percent_of_their_mean_size": 10.6}, "TASK against r²SCAN+rVV10": {"on_each_member's_sign": {"agree": 5, "disagree": 0}, "on_each_pair's_order": {"agree": 5, "disagree": 0, "too_close_to_tell": 5}, "mean_difference": 0.198, "mean_absolute_difference_as_percent_of_the_mean_size": 21.4, "mean_absolute_difference_in_changes_between_members_as_percent_of_their_mean_size": 19.1}}}]}